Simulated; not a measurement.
{"formula": "Ag2Au5", "space_group": "C2/c", "property": "relaxed structure and formation energy", "method": {"name": "r²SCAN", "program": "dft", "known_error": "On alloys and other crystals with few anions or none in our tests, it missed measured formation enthalpies by 0.05 eV per atom and volumes by 1.5% on average. Its competing phases and elements may have used any of our builds. Put on one zero, their energies agreed within 0.13 meV per atom in nine of ten, but about one magnetic run in fifty ended in another state."}, "notes": ["A learned potential took the relaxation's first steps, and DFT finished it. No distortion of lower symmetry was looked for, except any that an order of spins or orbitals brings, so the crystal may be unstable against one.", "The values with spin–orbit coupling rest on a further run, with no atom moved. All the others leave it out.", "The hull is built from a list of measured and predicted phases of these elements, in the same method. Most of those were relaxed by a learned potential and then loosely by DFT, which in a few left the potential's cell as it was.", "In our tests the cohesive energies of 22 transition metals missed by 0.4 eV per atom on average, and a compound carries its elements' errors in proportion.", "The states at the Fermi level are averaged over about 0.1 eV.", "A label such as Au1 counts that element's sites, in the structure's order.", "The formation energy is relative to fcc Ag and fcc Au.", "Our list of phases has no other structure of this formula, so none was compared."], "structure": {"cell": {"a": 12.933, "b": 5.006, "c": 7.569, "beta": 92.33}, "sites": [["Ag", "8f", 0.0713, 0.1671, 0.1061], ["Au", "4e", 0, 0.6666, 0.25], ["Au", "8f", 0.1422, 0.3334, 0.4634], ["Au", "8f", 0.2133, 0.1668, 0.82]], "relaxed_in": "r²SCAN", "before_relaxation": {"source": "a calculated one from the Alexandria database", "space_group": "C2/c", "cell": {"a": 12.944, "b": 5.062, "c": 7.708, "beta": 92.16}, "sites": [["Ag", "8f", 0.0713, 0.1651, 0.1061], ["Au", "4e", 0, 0.665, 0.25], ["Au", "8f", 0.1424, 0.3361, 0.4636], ["Au", "8f", 0.2133, 0.1643, 0.8203]]}}, "values": {"formation_energy_eV_per_atom": -0.05, "energy_above_hull_meV_per_atom": 13, "cohesive_energy_eV_per_atom": 3.31, "band_gap_eV": 0.0, "states_at_fermi_level_per_eV_per_atom": 0.27, "unenhanced_sommerfeld_coefficient_mJ_per_K2_per_mol_of_atoms": 0.65, "density_g_per_cm3": 16.29, "volume_Å3_per_atom": 17.49, "magnetic_order": "none", "formation_energy_with_spin_orbit_eV_per_atom": -0.045, "band_gap_with_spin_orbit_eV": 0.0, "states_at_fermi_level_with_spin_orbit_per_eV_per_atom": 0.29, "dimensions_of_bonding": 3, "is_polar": false, "nearest_neighbours_Å": {"Ag–Au": 2.89, "Au–Au": 2.89}, "neighbours": {"Ag": "10 Au at 2.89 to 2.94 Å and 2 Ag at 2.91 and 2.92 Å [anticuboctahedron]", "Au1": "6 Ag (2 at 2.89, 2 at 2.90 and 2 at 2.93 Å) and 6 Au (2 at 2.90, 2 at 2.91 and 2 at 2.92 Å) [anticuboctahedron]", "Au2": "4 Ag (2 at 2.89, 1 at 2.91 and 1 at 2.94 Å) and 8 Au at 2.89 to 2.95 Å [anticuboctahedron]", "Au3": "9 Au at 2.89 to 2.97 Å and 3 Ag (1 at 2.90, 1 at 2.92 and 1 at 2.94 Å) [anticuboctahedron]"}, "lowest_mixture_of_other_formulas": [{"formula": "AgAu3", "space_group": "Pm-3m", "share_of_atoms": 0.762, "formation_energy_eV_per_atom": -0.06, "structure_is_from": "the Materials Project"}, {"formula": "Ag2Au3", "space_group": "P4/m", "share_of_atoms": 0.238, "formation_energy_eV_per_atom": -0.071, "structure_is_from": "OQMD"}], "energy_above_that_mixture_meV_per_atom": 13}, "notes_on_the_results": {"notes": ["The relaxed crystal is itself among the listed phases, one from Alexandria.", "No lower state came from starting with parallel spins."]}, "run_times": {"relaxation_and_ground_state": ["The learned potential PET-MAD, first guess at the structure, which DFT may not use (14 atoms): 14 s on 4 vCPUs (Intel Xeon).", "r²SCAN single point (14 atoms, 45 k-points, spin-polarised): 6 s on 16 vCPUs (AMD EPYC).", "r²SCAN single point, 4 runs (14 atoms): from 24 s (162 k-points, light settings) to 58 s (384 k-points) on 4 vCPUs, summing to 2.5 min.", "r²SCAN relaxation (14 atoms, 162 k-points, 6 steps): 45 s on 4 vCPUs (AMD EPYC).", "r²SCAN relaxation (14 atoms, 384 k-points, 6 steps): 4 s on one H100 GPU.", "r²SCAN single point with band energies (14 atoms, 192 k-points, bands at 276 k-points): 89 s on 4 vCPUs (Intel Xeon 6975P-C).", "r²SCAN single point with density of states (14 atoms, 80 k-points, 640-point k-mesh for the density of states): 92 s on 4 vCPUs (Intel Xeon Platinum 8259CL).", "r²SCAN+SOC single point with density of states (14 atoms, 80 k-points, 640-point k-mesh for the density of states): 97 s on 16 vCPUs (Intel Xeon).", "Together these used 53 vCPU-minutes and 4 s of an H100."]}}